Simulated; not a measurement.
{"series": "Ions by the loss of Me from GaMe3L (L neutral), in the gas", "what_changes": "the ligand L", "about": "These values are gathered from the members' own records, and the series may have further members that aren't given here. A pair of members is compared in the methods that have both. The methods disagree on it if two put it in opposite orders, each by more than any stated margin, and it's otherwise too close to tell if one is within that margin. Signs are counted likewise. A percentage is null where the mean size is within the margin. Agreement between methods doesn't show that they're right.", "quantities": [{"quantity": "the threshold at 0 K of dissociative attachment, with the electron on what is lost, in eV"}, {"quantity": "the threshold at 0 K of dissociative ionisation, in eV", "methods_and_checks": ["A threshold is the least energy that an electron has to bring for the parts at rest, with no barrier or resonance calculated, and a negative one means that the step gives out energy. Single points in PySCF, in a triple-zeta basis with diffuse functions (quadruple zeta for CCSD(T)), on ωB97X-D3(BJ) structures, with a shared spin–orbit shift and, unless the value is vertical, zero-point energy. A member may never have been made. Each ion has the lowest form that any start reached. Other isomers weren't searched for, and may lie lower. The check that follows covers only the members that are marked as within it. On 16 measured thresholds of dissociative ionisation (of halomethanes, three hydrides and three carbonyls), ωB97M-V is off by a mean of 0.25 eV (2.1%), which passes the limit of 3% that was set beforehand, as do its trends."], "members": [{"member": "e⁻ + GaMe3(C2H4) → GaMe2(C2H4)⁺ + CH3 + 2 e⁻ (L = C2H4, ethylene)", "ωB97M-V": 8.61, "PBE0-D3(BJ)": 8.5, "r²SCAN-D4": 8.44, "B2GP-PLYP-D3(BJ)": 8.54, "CCSD(T)": 8.7}, {"member": "e⁻ + GaMe3(CO) → GaMe2(CO)⁺ + CH3 + 2 e⁻ (L = CO, carbonyl)", "ωB97M-V": 8.87, "PBE0-D3(BJ)": 8.78, "r²SCAN-D4": 8.72, "B2GP-PLYP-D3(BJ)": 8.79, "CCSD(T)": 8.96}, {"member": "e⁻ + GaMe3(PH3) → GaMe2(PH3)⁺ + CH3 + 2 e⁻ (L = PH3, phosphine)", "ωB97M-V": 8.44, "PBE0-D3(BJ)": 8.32, "r²SCAN-D4": 8.25, "B2GP-PLYP-D3(BJ)": 8.35, "CCSD(T)": 8.5}, {"member": "e⁻ + GaMe3(PMe3) → GaMe2(PMe3)⁺ + CH3 + 2 e⁻ (L = PMe3, trimethylphosphine)", "ωB97M-V": 7.88, "PBE0-D3(BJ)": 7.75, "r²SCAN-D4": 7.68, "B2GP-PLYP-D3(BJ)": 7.8}, {"member": "e⁻ + GaMe3(AsH3) → GaMe2(AsH3)⁺ + CH3 + 2 e⁻ (L = AsH3, arsine)", "ωB97M-V": 8.51, "PBE0-D3(BJ)": 8.39, "r²SCAN-D4": 8.32, "B2GP-PLYP-D3(BJ)": 8.42, "CCSD(T)": 8.55}, {"member": "e⁻ + GaMe3(NH3) → GaMe2(NH3)⁺ + CH3 + 2 e⁻ (L = NH3, ammine)", "ωB97M-V": 8.23, "PBE0-D3(BJ)": 8.13, "r²SCAN-D4": 8.06, "B2GP-PLYP-D3(BJ)": 8.16, "CCSD(T)": 8.3}, {"member": "e⁻ + GaMe3(NHMe2) → GaMe2(NHMe2)⁺ + CH3 + 2 e⁻ (L = NHMe2, dimethylamine)", "ωB97M-V": 8.09, "PBE0-D3(BJ)": 7.98, "r²SCAN-D4": 7.91, "B2GP-PLYP-D3(BJ)": 8.0, "CCSD(T)": 8.15}, {"member": "e⁻ + GaMe3(NMe3) → GaMe2(NMe3)⁺ + CH3 + 2 e⁻ (L = NMe3, trimethylamine)", "ωB97M-V": 8.06, "PBE0-D3(BJ)": 7.94, "r²SCAN-D4": 7.88, "B2GP-PLYP-D3(BJ)": 7.96}, {"member": "e⁻ + GaMe3(py) → GaMe2(py)⁺ + CH3 + 2 e⁻ (L = py, pyridine)", "ωB97M-V": 7.81, "PBE0-D3(BJ)": 7.71, "r²SCAN-D4": 7.65, "B2GP-PLYP-D3(BJ)": 7.73}, {"member": "e⁻ + GaMe3(NCMe) → GaMe2(NCMe)⁺ + CH3 + 2 e⁻ (L = NCMe, acetonitrile)", "ωB97M-V": 7.94, "PBE0-D3(BJ)": 7.84, "r²SCAN-D4": 7.76, "B2GP-PLYP-D3(BJ)": 7.89, "CCSD(T)": 8.04}, {"member": "e⁻ + GaMe3(OH2) → GaMe2(OH2)⁺ + CH3 + 2 e⁻ (L = OH2, aqua)", "ωB97M-V": 8.35, "PBE0-D3(BJ)": 8.27, "r²SCAN-D4": 8.2, "B2GP-PLYP-D3(BJ)": 8.27, "CCSD(T)": 8.43}, {"member": "e⁻ + GaMe3(OMe2) → GaMe2(OMe2)⁺ + CH3 + 2 e⁻ (L = OMe2, dimethyl ether)", "ωB97M-V": 8.18, "PBE0-D3(BJ)": 8.09, "r²SCAN-D4": 8.02, "B2GP-PLYP-D3(BJ)": 8.09, "CCSD(T)": 8.22}, {"member": "e⁻ + GaMe3(thf) → GaMe2(thf)⁺ + CH3 + 2 e⁻ (L = thf, tetrahydrofuran)", "ωB97M-V": 7.99, "PBE0-D3(BJ)": 7.88, "r²SCAN-D4": 7.81, "B2GP-PLYP-D3(BJ)": 7.88}, {"member": "e⁻ + GaMe3(SMe2) → GaMe2(SMe2)⁺ + CH3 + 2 e⁻ (L = SMe2, dimethyl sulfide)", "ωB97M-V": 8.19, "PBE0-D3(BJ)": 8.06, "r²SCAN-D4": 7.98, "B2GP-PLYP-D3(BJ)": 8.11, "CCSD(T)": 8.26}], "agreement": {"margin": 0.05, "all methods": {"on_each_member's_sign": {"agree": 14, "disagree": 0}, "on_each_pair's_order": {"agree": 83, "disagree": 0, "too_close_to_tell": 8}}, "PBE0-D3(BJ) against ωB97M-V": {"on_each_member's_sign": {"agree": 14, "disagree": 0}, "on_each_pair's_order": {"agree": 84, "disagree": 0, "too_close_to_tell": 7}, "mean_difference": -0.108, "mean_absolute_difference_as_percent_of_the_mean_size": 1.3, "mean_absolute_difference_in_changes_between_members_as_percent_of_their_mean_size": 5.1}, "r²SCAN-D4 against ωB97M-V": {"on_each_member's_sign": {"agree": 14, "disagree": 0}, "on_each_pair's_order": {"agree": 84, "disagree": 0, "too_close_to_tell": 7}, "mean_difference": -0.176, "mean_absolute_difference_as_percent_of_the_mean_size": 2.1, "mean_absolute_difference_in_changes_between_members_as_percent_of_their_mean_size": 5.9}, "B2GP-PLYP-D3(BJ) against ωB97M-V": {"on_each_member's_sign": {"agree": 14, "disagree": 0}, "on_each_pair's_order": {"agree": 86, "disagree": 0, "too_close_to_tell": 5}, "mean_difference": -0.0829, "mean_absolute_difference_as_percent_of_the_mean_size": 1.0, "mean_absolute_difference_in_changes_between_members_as_percent_of_their_mean_size": 4.5}, "CCSD(T) against ωB97M-V": {"on_each_member's_sign": {"agree": 10, "disagree": 0}, "on_each_pair's_order": {"agree": 41, "disagree": 0, "too_close_to_tell": 4}, "mean_difference": 0.07, "mean_absolute_difference_as_percent_of_the_mean_size": 0.8, "mean_absolute_difference_in_changes_between_members_as_percent_of_their_mean_size": 7.6}}}, {"quantity": "the threshold at 0 K of dissociative attachment, with the electron on what remains, in eV"}]}